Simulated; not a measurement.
{"formula": "Ba3NpN4", "space_group": "Pmn2_1", "property": "electric field gradients and quadrupole couplings", "method": {"name": "r²SCAN", "program": "dft", "known_error": "In our tests on 74 crystals, none a known magnet or with a U, 83 quadrupole couplings lay typically 10% from the measured ones, but small ones can be far off, and in four salts with nearly degenerate d orbitals Fe's Mössbauer splittings were mostly 1.6 to 3 times too large."}, "notes": ["The gradients are for atoms at rest. Vzz is the tensor's principal value of largest size. A coupling is the size of eQVzz/h, for the isotope's tabulated quadrupole moment Q (Stone, IAEA, INDC(NDS)-0833, 2021). A site's number counts its element's sites in the structure's order.", "Spin–orbit coupling is left out, which can move the gradients at and beside Np. In our tests it moved some heavy elements' by next to nothing, and Bi's in Bi₂Se₃ by over half.", "The gradients are those of the magnetic state, whose order, uneven filling of the orbitals or slight distortion can give a site a gradient or an asymmetry that the structure's symmetry forbids. Where it makes a site's atoms differ, the largest is given. An NQR line leaves out the hyperfine field of that order, which would split it.", "The remaining notes are on the crystal's structure and ground state.", "A partly filled 5f shell has several states in r²SCAN, and a calculation can end in one that is up to 0.1 eV per atom above the lowest, with another gap and another ranking of the magnetic orders.", "The ground state's moments on neptunium are the spins alone, without the orbital moments that spin–orbit coupling brings. The real moments on neptunium, and their order, may be quite different, or they may vanish.", "r²SCAN puts the filled 5f levels of neptunium too high and the empty ones too low, so the real gap may be much wider than r²SCAN's.", "With spin–orbit coupling a gap in r²SCAN is usually too narrow, so it needn't be nearer the real one than the gap without.", "r²SCAN can choose the wrong magnetic order, or give one to a crystal that really has none."], "caution": "Some of these results are doubtful; see the notes after them.", "values": {"sites": {"Ba1": {"Vzz_1e21_V_per_m2": 29.8, "asymmetry": 0.35, "isotope": "137Ba", "quadrupole_coupling_size_MHz": 170, "highest_NQR_line_MHz": 86.6}, "Ba2": {"Vzz_1e21_V_per_m2": -12.1, "asymmetry": 0.07, "isotope": "137Ba", "quadrupole_coupling_size_MHz": 69.0, "highest_NQR_line_MHz": 34.5}, "Np": {"Vzz_1e21_V_per_m2": null}, "N1": {"Vzz_1e21_V_per_m2": 1.23, "asymmetry": 0.75, "Vzz_axis": "at 73° to its shortest bond (to Np)", "isotope": "14N", "quadrupole_coupling_size_MHz": 0.607, "highest_NQR_line_MHz": 0.57}, "N2": {"Vzz_1e21_V_per_m2": 1.38, "asymmetry": 0.61, "Vzz_axis": "at 63° to its shortest bond (to Np)", "isotope": "14N", "quadrupole_coupling_size_MHz": 0.683, "highest_NQR_line_MHz": 0.616}, "N3": {"Vzz_1e21_V_per_m2": 0.84, "asymmetry": 0.68, "Vzz_axis": "at 38° to its shortest bond (to Np)", "isotope": "14N", "quadrupole_coupling_size_MHz": 0.417, "highest_NQR_line_MHz": 0.384}}}, "structure": {"cell": {"a": 10.995, "b": 5.489, "c": 5.462}, "sites": [["Ba", "2a", 0, 0.243, 0], ["Ba", "4b", 0.2498, 0.7459, 0.0008], ["Np", "2a", 0, 0.7292, 0.5187], ["N", "2a", 0, 0.3449, 0.4955], ["N", "2a", 0, 0.7347, 0.9063], ["N", "4b", 0.1804, 0.753, 0.4995]], "relaxed_in": "r²SCAN", "starting_structure": "a calculated one from the Alexandria database"}, "ground_state": {"method": "r²SCAN", "program": "dft", "energy_above_hull_meV_per_atom": 6, "magnetic_order": "antiferromagnetic"}, "notes_on_the_results": {"notes": ["In 10²¹ V/m², Vzz comes out as −42.8 (asymmetry 0.93) at Np. That isn't given as a value, since the f shell may be partly filled, and this calculation can't be relied on for which of its orbitals are filled.", "By Löwdin's projections, N1's p orbital along the axis of Vzz holds 1.31 electrons, and the two across it 1.35 each on average; N2's p orbital along the axis of Vzz holds 1.30 electrons, and the two across it 1.36 each on average; N3's p orbital along the axis of Vzz holds 1.28 electrons, and the two across it 1.34 each on average. These counts move charge from anions to cations, so they compare only between sites with like neighbours, and to about 0.03 electron. In our tests an imbalance of under 0.2 electron followed the gradient poorly.", "Where the asymmetry is near 1, Vzz's sign and axis say little."]}, "run_times": {"this_property": ["r²SCAN single point with electric field gradients (32 atoms, 72 k-points, spin-polarised): 2.0 min on 16 vCPUs (Intel Xeon).", "r²SCAN single point (32 atoms, 72 k-points, spin-polarised): 2.1 min on 16 vCPUs (Intel Xeon).", "Together these used 66 vCPU-minutes."]}}